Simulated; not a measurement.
{"formula": "Ba6Zn2Al", "space_group": "Immm", "property": "magnetic ground state among collinear orders", "method": {"name": "r²SCAN", "program": "dft", "known_error": "On metals with no moment on V to Ni or in an f shell in our tests, it told rightly whether a magnet has a net moment or is an antiferromagnet in 4 of 7, gave moments to 7 of 18 that have no magnetic order, and made weak magnets' moments several times too large. Its competing phases and elements may have used any of our builds. Put on one zero, their energies agreed within 0.13 meV per atom in nine of ten, but about one magnetic run in fifty ended in another state."}, "notes": ["The moments are spins alone, and a site's is that within a sphere whose radius is about 0.4 of its atom's shortest bond.", "A label such as Ba1 counts that element's sites, in the structure's order.", "The polarisation is averaged over about 0.1 eV.", "r²SCAN can give a metal moments that are too large, or that the real one lacks, and can choose the wrong order."], "caution": "Some of these results are doubtful; see the notes after them.", "structure": {"cell": {"a": 11.237, "b": 11.9, "c": 11.873}, "sites": [["Ba", "8l", 0, 0.2507, 0.3217], ["Ba", "8m", 0.2667, 0, 0.3287], ["Ba", "8n", 0.1873, 0.1642, 0], ["Zn", "4g", 0, 0.3962, 0], ["Zn", "4i", 0, 0, 0.1746], ["Al", "2b", 0, 0.5, 0.5], ["Al", "2c", 0.5, 0.5, 0]], "relaxed_in": "r²SCAN", "starting_structure": "a calculated one from the Alexandria database"}, "values": {"magnetic_order": "ferromagnetic", "kind_of_order_is_decided_in_this_method": true, "net_moment_μB_per_formula_unit": 0.54, "magnetisation_T": 0.016, "site_moments_μB": {"Ba1": 0.03, "Zn1": 0.05, "Zn2": -0.29, "Al1": 0.18, "Al2": 0.15}, "spin_polarisation_at_fermi_level_percent": 6, "list_of_orders": [{"order": "parallel spins", "energy_meV_per_magnetic_atom": 0}, {"order": "spins opposed in all of the Al2–Zn2 pairs at 3.86 Å and none of the Zn2–Zn2 pairs at 4.15 Å (0.3 μB on only half of the Zn and 0.2 μB on only half of the Al)", "energy_meV_per_magnetic_atom": 75}, {"order": "spins opposed in all of the Al2–Zn2 pairs at 3.86 Å and none of the Zn2–Zn2 pairs at 4.15 Å (0.1 μB on Al)", "energy_meV_per_magnetic_atom": 96}]}, "ground_state": {"method": "r²SCAN", "program": "dft", "energy_above_hull_meV_per_atom": 50}, "notes_on_the_results": {"notes": ["By their coarse meshes of k-points, the list's energies can be several meV off.", "The opposed moments on Zn are too small to count in the order's name, and over 0.5 μB they would make it ferrimagnetic.", "This is the lowest state found from ten collinear starts. The list's distances and energies, per magnetic atom, are from rougher runs with fewer k-points, on the structure relaxed from parallel spins. With the two compared states relaxed and with the full k-points, the best other state lies 20 meV per magnetic atom higher. The best other state turns over less often than the simplest orders do, as with two layers up and two down, or unevenly, as with one spin in four. Against parallel spins, the lowest of the simplest lies at +66 meV per magnetic atom with the full k-points. The list leaves out further states, from +111 up. The atoms that count as magnetic here are half of the Zn.", "The best other state has relaxed into a structure that differs from the ground state's by shifts of up to 0.27 Å. A start with parallel spins that is relaxed from there reaches no clearly lower form."]}}